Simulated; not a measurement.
{"formula": "KTlIn2Br4", "space_group": "P2/m", "property": "electric field gradients and quadrupole couplings", "method": {"name": "r²SCAN+rVV10", "program": "dft", "known_error": "In our tests on 74 crystals, 83 quadrupole couplings of various elements lay typically 10% from the measured ones, and within 25% four times in five, though small ones can be far off."}, "notes": ["The gradients are for atoms at rest. Vzz is the tensor's principal value of largest size. A coupling is the size of eQVzz/h, for the isotope's tabulated quadrupole moment Q (Stone, IAEA, INDC(NDS)-0833, 2021). A site's number counts its element's sites in the structure's order.", "Spin–orbit coupling is left out, which can move the gradients at and beside Tl and In. In our tests it moved some heavy elements' by next to nothing, and Bi's in Bi₂Se₃ by over half.", "We haven't compared a gradient at Tl with measurement, so the known error doesn't cover it.", "The remaining notes are on the crystal's structure and ground state.", "Without spin–orbit coupling, the gap in r²SCAN+rVV10 of a halide of Tl or Pb is typically about 10% too narrow.", "With spin–orbit coupling a gap in r²SCAN+rVV10 is usually too narrow, so it needn't be nearer the real one than the gap without."], "caution": "Some of these results are doubtful; see the notes after them.", "values": {"sites": {"K": {"Vzz_1e21_V_per_m2": -0.05, "asymmetry": 0.97, "isotope": "39K", "quadrupole_coupling_size_MHz": 0.073, "highest_NQR_line_MHz": 0.042}, "Tl": {"Vzz_1e21_V_per_m2": -0.67, "asymmetry": 0.07}, "In1": {"Vzz_1e21_V_per_m2": -0.23, "asymmetry": 0.32, "isotope": "115In", "quadrupole_coupling_size_MHz": 4.37, "highest_NQR_line_MHz": 0.721}, "In2": {"Vzz_1e21_V_per_m2": -0.24, "asymmetry": 0.26, "isotope": "115In", "quadrupole_coupling_size_MHz": 4.53, "highest_NQR_line_MHz": 0.751}, "Br1": {"Vzz_1e21_V_per_m2": -2.7, "asymmetry": 0.09, "Vzz_axis": "along its bonds to In and K", "isotope": "79Br", "quadrupole_coupling_size_MHz": 20.1, "highest_NQR_line_MHz": 10.1}, "Br2": {"Vzz_1e21_V_per_m2": 2.74, "asymmetry": 0.26, "Vzz_axis": "along its bonds to In and Tl", "isotope": "79Br", "quadrupole_coupling_size_MHz": 20.4, "highest_NQR_line_MHz": 10.3}}}, "structure": {"cell": {"a": 8.059, "b": 4.629, "c": 8.055, "beta": 109.26}, "sites": [["K", "1a", 0, 0, 0], ["Tl", "1f", 0, 0.5, 0.5], ["In", "1e", 0.5, 0.5, 0], ["In", "1g", 0.5, 0, 0.5], ["Br", "2m", 0.2492, 0, 0.7541], ["Br", "2n", 0.2468, 0.5, 0.245]], "relaxed_in": "r²SCAN+rVV10", "starting_structure": "a calculated one from the Alexandria database"}, "ground_state": {"method": "r²SCAN+rVV10", "program": "dft", "energy_above_hull_meV_per_atom": 50, "magnetic_order": "none"}, "notes_on_the_results": {"notes": ["By Löwdin's projections, Br1's p orbital along the axis of Vzz holds 1.85 electrons, and the two across it 1.78 each on average; Br2's p orbital along the axis of Vzz holds 1.79 electrons, and the two across it 1.85 each on average. These counts move charge from anions to cations, so they compare only between sites with like neighbours, and to about 0.03 electron. In our tests an imbalance of under 0.2 electron followed the gradient poorly.", "Where the asymmetry is near 1, Vzz's sign and axis say little."]}, "run_times": {"this_property": ["r²SCAN+rVV10 single point with electric field gradients (8 atoms, 128 k-points): 19 s on 4 vCPUs (Intel Xeon).", "r²SCAN+rVV10 single point (8 atoms, 128 k-points): 24 s on 4 vCPUs (Intel Xeon).", "Together these used 2.9 vCPU-minutes."]}}